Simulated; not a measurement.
{"formula": "Cd2B2O5", "space_group": "P-1", "property": "point defect", "of": {"defect": "interstitial B"}, "method": {"name": "r²SCAN supercell at one k-point, searched from several starting structures in PBEsol, relaxed in VASP, given its energies by single points in our DFT code, corrected for its size, and set against HSE06's band edges", "program": "VASP 6.6.1 for the supercells' structures, with our DFT code for their energies, our DFT code for the band edges and the permittivity, and pydefect 0.10.1 for the correction", "known_error": "This sort of defect wasn't checked systematically, but donors' levels deeper than 0.1 eV were 0.4 eV from measured ones on average, and anion vacancies' 0.6 eV; formation energies were 0.5 eV off for Schottky and Frenkel pairs, nearly all in halides, and a like calculation of neutral oxygen vacancies was 0.8 eV off. All those tests but the oxygen vacancies' had VASP's energies for the supercells, and not our DFT code's. The cells weren't relaxed again in our DFT code, which would usually change the energies only slightly."}, "notes": ["The remaining notes are on the crystal's structure and ground state.", "The gap in r²SCAN is typically 20 to 30% too narrow, by our tests."], "caution": "Some of these results are doubtful; see the notes after them.", "structure": {"cell": {"a": 3.45, "b": 6.372, "c": 9.965, "alpha": 105.72, "beta": 90.78, "gamma": 91.82}, "sites": [["Cd", "2i", 0.2257, 0.3473, 0.0924], ["Cd", "2i", 0.2495, 0.7764, 0.6255], ["B", "2i", 0.3227, 0.8745, 0.1813], ["B", "2i", 0.3284, 0.3274, 0.656], ["O", "2i", 0.2007, 0.0802, 0.1981], ["O", "2i", 0.2569, 0.2922, 0.5177], ["O", "2i", 0.2713, 0.705, 0.0645], ["O", "2i", 0.2737, 0.524, 0.7495], ["O", "2i", 0.4767, 0.1527, 0.6999]], "relaxed_in": "r²SCAN", "starting_structure": "a measured one from the Crystallography Open Database"}, "values": {"host_band_gap_eV": 4.36, "stable_charges": [3, 1], "further_charges_may_be_stable": true, "transition_levels": [{"charges": "+3/+1", "above_valence_band_eV": 3.13, "below_conduction_band_eV": 1.23}], "formation_energy_with_fermi_level_at_valence_band_top_eV": {"+3": -4.64, "+1": 1.63}, "formation_energy_with_fermi_level_in_mid_gap_eV": 1.9, "growth_for_these_energies": {"favours_the_defect": "most", "chemical_potentials_from_elements_at_0_K_eV": {"B": -2.54}, "in_equilibrium_with": ["elemental Cd", "solid CdB₄O₇ from the Materials Project"]}, "opposite_growth": {"chemical_potentials_from_elements_at_0_K_eV": {"B": -4.97}, "in_equilibrium_with": ["O₂ gas at 1000 K and 1 bar", "solid Cd₃(BO₃)₂ from the Materials Project"], "adds_to_formation_energy_eV": 2.43}}, "ground_state": {"method": "r²SCAN", "program": "our DFT code", "energy_above_hull_meV_per_atom": 0, "magnetic_order": "none"}, "notes_on_the_results": {"notes": ["Charges from +3 to +1 were calculated, in a supercell of 90 atoms whose images lie 9.5 Å apart. There, at one mean-value k-point, away from Γ, VASP relaxed about 21 defect structures with PBEsol, and then, with r²SCAN, the best at each charge that the defect held. A relaxation stops, often at its first step in the second functional, once it is predicted to gain under 4 meV more in the first or 8 meV in the second, and that gain is counted. One that runs out of steps may have up to 50 meV left. The size correction (after Kumagai and Oba) uses a static permittivity of 7.3 to 11.0 by axis.", "Aligned by the mean electrostatic potential, HSE06's valence-band top lies 0.82 eV below r²SCAN's, and its conduction-band bottom 0.38 eV above r²SCAN's, whose gap is 3.16 eV with the supercell's settings. Unless it is said below, a deep level stays put while those edges move, so its depth changes by that edge's shift.", "The formation energies and levels are from single points in our DFT code with r²SCAN, at the same k-point, on the structures that VASP relaxed: the perfect cell's and the defect's at charges of +3, +2 and +1. The elements' energies are our DFT code's too, as the chemical potentials are. The structures, the spins, the orbitals that decide which states count, the trapped electron's binding and the band masses are VASP's. So are r²SCAN's own gap and band edges above.", "The level (+3/+1) is where those two charges cross, but the charge +2 may be stable between them, since the search for a trapped electron found only one that has at most a quarter of its orbital on any one atom, and whose depth this method can't give. Such a carrier can still be a small polaron that one atom shares with its neighbours. By r²SCAN or r²SCAN+rVV10, with the self-interaction taken out, most that we examined had over two thirds of their orbital on seven atoms. The charge of +1 may not be stable at all, since the state at a charge of +2 may lie lower.", "At a charge of +3, it has 4 O at 1.44 to 1.50 Å, and 2 O atoms have moved 0.8 to 0.9 Å towards it. At a charge of +1, it has 2 O at 1.38 Å, and 2 O atoms have moved 1.4 to 1.8 Å off their sites.", "From its element at 0 K, whatever else that would form, it costs 2.54 eV less.", "No run was made at a negative charge, since the search stops where PBEsol shows no level of the defect's own for more electrons, so such a state isn't ruled out.", "These further numbers aren't settled. A state at a charge of +2 isn't counted, since a carrier might trap itself more deeply. If it is counted, then by r²SCAN's own states, at +3, +2 and +1, the metastable (+3/+2) lies 0.64 eV below the conduction-band bottom. A carrier in a wide orbital is counted from its band edge there, and moves with it from r²SCAN to HSE06. The energy of an electron in a wide orbital depends on the cell. At its one k-point, the perfect crystal's lowest empty level lies 0.47 eV above the conduction-band bottom. At a charge of +2 the search for a trapped electron found one that is bound by 1.20 eV, but only 20% of it lies on its leading atom. The distortion that traps the electron costs 1.19 eV, so that its light would peak at 1.96 eV.", "No charge more negative than +1 was calculated. The defect may rearrange again to take more carriers, so which of those are stable isn't known.", "These numbers aren't settled, and are only for information. With the Fermi level at the valence-band top, the formation energy came out at 5.91 eV at a charge of 0. Counted from the valence-band top, the runs put the level (+1/0) at 4.28 eV.", "O₂ is taken as no richer than at 1000 K and 1 bar, and all else is at 0 K. With the Fermi level less than 1.55 eV above the valence-band top its energy is below zero, so it would form until it had pushed the Fermi level back.", "The size correction reaches 1.9 eV, so the energy at a charge of +3 is less sure. Only its likeliest places were calculated, so a lower one may have been missed. Only the nearest neighbours are listed, so longer bonds may be left out. HSE06 often makes so wide a gap too narrow, by a few tenths of an eV or, in the widest, by over 2 eV, so levels may lie further from one edge or both than is given, and one just inside the true gap may be missed. The edges' error also passes into the formation energies of charged states, and of those with a shallow or localised carrier.", "The search started with this B in the crystal's open spaces, in a bond, and sharing a site with an atom of each element, though the outermost charges may have begun only in the open spaces. Where that left a charge with several likely forms, r²SCAN relaxed each, and chose among them. A lower form that none of the starts leads to isn't ruled out."]}, "run_times": {"this_property": ["Our DFT code, r²SCAN single point (18 atoms, 48 k-points): 14 s on 4 vCPUs (Intel Xeon 6975P-C).", "Our DFT code, HSE06 single point with band energies (18 atoms, 30 k-points, bands at 1 k-point): 91 s on 16 vCPUs (Intel Xeon).", "Our DFT code, r²SCAN single point with band energies (18 atoms, 96 k-points, bands at 4 k-points): 32 s on 4 vCPUs (Intel Xeon 6975P-C).", "Our DFT code, r²SCAN DFPT Γ-point phonons, permittivity and Born charges with their ground state (18 atoms, 48 k-points, further k-points of its own for the field's response): 6 s on one H100 GPU.", "pydefect, finite-size charge corrections, 29 runs: 2 to 9 s each on 4 vCPUs, summing to 91 s.", "Our DFT code, r²SCAN single point, 4 runs (1 k-point): from 12 s (90 atoms) to 62 s (91 atoms, spin-polarised, charged cell) on 4 vCPUs (Intel Xeon), summing to 2.3 min.", "Its runs, timed or not, include those on the perfect crystal, and any on an element, but not those behind its hull of competing phases."]}}